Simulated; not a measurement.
{"formula": "Na3Ca2NpSe6", "space_group": "C2/m", "property": "magnetic ground state among collinear orders", "method": {"name": "r²SCAN+rVV10", "program": "dft", "known_error": "On compounds of Ce, Yb and the actinides in our tests, it told rightly whether a magnet has a net moment or is an antiferromagnet in 29 of 41, and gave moments to 30 of 43 that have no magnetic order."}, "notes": ["The moments are spins alone, and a site's is that within a sphere whose radius is about 0.4 of its atom's shortest bond.", "A label such as Se1 counts that element's sites, in the structure's order.", "The values with spin–orbit coupling rest on a further run, with no atom moved and the spins started along c. All the others leave it out. A small change in an actinide's spin doesn't show that the coupling matters little.", "A partly filled 5f shell has several states in r²SCAN, and a calculation can end in one that is up to 0.1 eV per atom above the lowest, with another gap and another ranking of the magnetic orders.", "The moments on neptunium are the spins alone, without the orbital moment, which opposes the spin and is usually as large or larger. The real moments on neptunium, and their order, may be quite different, or they may vanish.", "r²SCAN puts the filled 5f levels of neptunium too high and the empty ones too low, so the real gap may be much wider than r²SCAN's."], "caution": "Some of these results are doubtful; see the notes after them.", "structure": {"cell": {"a": 7.169, "b": 12.436, "c": 7.262, "beta": 109.25}, "sites": [["Na", "2a", 0, 0, 0], ["Na", "4g", 0, 0.3298, 0], ["Ca", "4h", 0, 0.1671, 0.5], ["Np", "2d", 0, 0.5, 0.5], ["Se", "4i", 0.264, 0, 0.7319], ["Se", "8j", 0.2365, 0.3422, 0.7353]], "relaxed_in": "r²SCAN+rVV10", "starting_structure": "a calculated one from the Alexandria database"}, "values": {"magnetic_order": "antiferromagnetic", "kind_of_order_is_decided_in_this_method": true, "net_moment_μB_per_formula_unit": 0.0, "site_moments_μB": {"Np": [2.63, -2.63], "Se1": [0.1, -0.1], "Se2": [0.08, -0.08]}, "with_spin_orbit": {"sizes_of_spin_moments_μB": {"Np": 2.41}}, "without_it_on_the_same_k_points": {"sizes_of_spin_moments_μB": {"Np": 2.63}}, "list_of_orders": [{"order": "spins opposed in 2/3 of the Np–Np pairs at 7.17 Å and all at 7.26 Å", "energy_meV_per_magnetic_atom": -9.5}, {"order": "the ground state's order (spins opposed in 2/3 of the Np–Np pairs at 7.17 Å and none at 7.26 Å)", "energy_meV_per_magnetic_atom": -9.4}, {"order": "spins opposed in none of the Np–Np pairs at 7.17 Å and all at 7.26 Å", "energy_meV_per_magnetic_atom": 0.0}, {"order": "parallel spins", "energy_meV_per_magnetic_atom": 0}]}, "ground_state": {"method": "r²SCAN+rVV10", "program": "dft", "energy_above_hull_meV_per_atom": 22}, "notes_on_the_results": {"notes": ["By their coarse meshes of k-points, the list's energies can be several meV off.", "Spins are opposed in 2/3 of the Np–Np pairs at 7.17 Å and in none at 7.26 Å. The spins form alternating (010) layers, 6.2 Å apart. With its spins parallel, the net moment is 2.00 μB per formula unit, which counts the spin outside the spheres too.", "This is the lowest state found from seven collinear starts. The list's distances and energies, per Np, are from rougher runs with fewer k-points, on the structure relaxed from parallel spins. With the full k-points, and relaxed only where that promised a gain, this state lies 9.5 meV per Np below parallel spins. Relaxing this order promised next to no gain, so its structure is the one to which the parallel start relaxed. The list leaves out the state without moments, which lies at +1080."]}}